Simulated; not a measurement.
{"formula": "Pr2O3", "space_group": "P-3m1", "property": "infrared spectrum", "method": {"name": "r²SCAN, from the harmonic vibrations at Γ and the Born charges", "program": "our DFT code", "known_error": "In our tests of r²SCAN on 200 measured infrared and Raman lines of 41 crystals, half of the frequencies were within 1.6% and nine in ten within 7%, soft ones worst, but no intensity was compared with a measurement; none of those tests used our PAW files with 4f in the core."}, "notes": ["By symmetry, the optical modes are 2A1g + 2Eg, seen in Raman spectra alone; and 2A2u + 2Eu, seen in infrared spectra alone.", "Only a few kinds of bond are examined in naming a mode's motion, so it may also stretch others.", "The lines are at their harmonic, transverse frequencies. Stability away from Γ wasn't calculated. Intensities are areas, averaged over directions and for a mole of the formula as it's written. A relative one has the largest as 100, and is null where symmetry forbids the line. Brackets give the direction of the field that is absorbed. Only the main shares of the kinetic energy are given.", "The remaining notes are on the crystal's structure and ground state.", "Pr is calculated as trivalent, with its 4f electrons held in the core, so their moment and levels are left out. Its PAW file is pslibrary's, regenerated with an added f projector that was set by agreement with VASP.", "Pr's filled 4f level can really lie above the anions' bands, and narrow the gap greatly.", "The gap in r²SCAN is usually too narrow, unless a real 4f level lies inside it."], "structure": {"cell": {"a": 3.895, "c": 6.086}, "sites": [["Pr", "2d", "1/3", "2/3", 0.2476], ["O", "1a", 0, 0, 0], ["O", "2d", "1/3", "2/3", 0.6453]], "relaxed_in": "r²SCAN", "starting_structure": "a calculated one from the Materials Project"}, "values": {"infrared_active_lines": 4, "strongest_line_cm-1": 199, "its_intensity_km_per_mol": 1830, "total_intensity_km_per_mol": 4456, "highest_polar_longitudinal_frequency_cm-1": 582, "lines": [{"frequency_cm-1": 106, "symmetry": "Eg", "relative_intensity": null, "raman_active": true, "kinetic_energy": "Pr 97%"}, {"frequency_cm-1": 199, "symmetry": "Eu (⊥ c)", "relative_intensity": 100, "raman_active": false, "kinetic_energy": "O 91%", "motion": "stretches Pr–O"}, {"frequency_cm-1": 201, "symmetry": "A1g", "relative_intensity": null, "raman_active": true, "kinetic_energy": "Pr 97%"}, {"frequency_cm-1": 225, "symmetry": "A2u (∥ c)", "relative_intensity": 66, "raman_active": false, "kinetic_energy": "O 87%", "motion": "stretches Pr–O"}, {"frequency_cm-1": 417, "symmetry": "Eu (⊥ c)", "relative_intensity": 72, "raman_active": false, "kinetic_energy": "O 94%"}, {"frequency_cm-1": 424, "symmetry": "A1g", "relative_intensity": null, "raman_active": true, "kinetic_energy": "O 97%"}, {"frequency_cm-1": 454, "symmetry": "Eg", "relative_intensity": null, "raman_active": true, "kinetic_energy": "O 97%"}, {"frequency_cm-1": 455, "symmetry": "A2u (∥ c)", "relative_intensity": 5, "raman_active": false, "kinetic_energy": "O 99%"}]}, "ground_state": {"method": "r²SCAN", "program": "our DFT code", "energy_above_hull_meV_per_atom": 0, "magnetic_order_without_4f_moments": "none"}, "notes_on_the_results": {"notes": ["The Born charges, as means over directions and each element's atoms, are 3.95 for Pr and −2.63 for O."]}, "run_times": {"this_property": ["Our DFT code, r²SCAN DFPT Γ-point phonons, permittivity and Born charges with their ground state (5 atoms, 144 k-points, 144-point k-mesh for the field's response in a reduced basis, 864-point k-mesh for the sum of the electric susceptibility): 2.1 min on 4 vCPUs (Intel Xeon)."]}}